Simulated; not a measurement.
{"formula": "Zn3BeO4", "space_group": "Pmn2_1", "property": "point defect", "of": {"defect": "Gd on Zn's site", "site": ["Zn", "2a", 0, 0.1536, 0]}, "method": {"name": "r²SCAN supercell at one k-point, searched from several starting structures in PBEsol, relaxed in VASP, given its energies by single points in our DFT code, corrected for its size, and set against HSE06's band edges, with the 4f electrons of Gd held in the core, as many as Gd³⁺ has, but only in VASP", "program": "VASP 6.6.1 for the supercells' structures, with our DFT code for their energies, our DFT code for the band edges and the permittivity, and pydefect 0.10.1 for the correction", "known_error": "This sort of defect wasn't checked systematically, but donors' levels deeper than 0.1 eV were 0.4 eV from measured ones on average, and anion vacancies' 0.6 eV; any level at which the 4f shell of Gd gains or loses an electron is missing, and so is any charge that needs one; formation energies were 0.5 eV off for Schottky and Frenkel pairs, nearly all in halides, and a like calculation of neutral oxygen vacancies was 0.8 eV off. All those tests but the oxygen vacancies' had VASP's energies for the supercells, and not our DFT code's. The cells weren't relaxed again in our DFT code, which would usually change the energies only slightly."}, "notes": ["Charges from +1 to −1 were calculated, in a supercell of 64 atoms whose images lie 9.6 Å apart. There, at one mean-value k-point, away from Γ, VASP relaxed eleven defect structures with PBEsol, and then, with r²SCAN, the best at each charge that the defect held. A relaxation stops, often at its first step in the second functional, once it is predicted to gain under 4 meV more in the first or 8 meV in the second, and that gain is counted. One that runs out of steps may have up to 50 meV left. The size correction (after Kumagai and Oba) uses a static permittivity of 8.3 to 9.0 by axis. Of two sites it is on the one that is lowest at a charge of +1, by 0.24 eV in PBEsol. Its other charges were started only there, and on another site its levels may differ.", "The remaining notes are on the crystal's structure and ground state.", "The gap of an oxide of Zn, Cd, In or tetravalent Sn in r²SCAN is often half the real one."], "caution": "Some of these results are doubtful; see the notes after them.", "values": {"host_band_gap_eV": 3.48, "stable_charges": [1, 0], "further_charges_may_be_stable": true, "transition_levels": [{"charges": "+1/0", "above_valence_band_eV": 3.43, "below_conduction_band_eV": 0.06, "kind": "shallow donor"}], "formation_energy_with_fermi_level_at_valence_band_top_eV": {"+1": -1.54, "0": 1.89}, "formation_energy_with_fermi_level_in_mid_gap_eV": 0.2, "growth_for_these_energies": {"favours_the_defect": "most", "chemical_potentials_from_elements_at_0_K_eV": {"Gd": -4.39, "Zn": 0.0}, "in_equilibrium_with": ["the phases into which the crystal would decompose, in its place", "elemental Zn", "solid ZnO from the Materials Project", "solid Gd₂O₃ from the Materials Project"]}}, "structure": {"cell": {"a": 6.163, "b": 5.35, "c": 5.011}, "sites": [["Zn", "2a", 0, 0.1536, 0], ["Zn", "4b", 0.2476, 0.3283, 0.4979], ["Be", "2a", 0, 0.8273, 0.4966], ["O", "2a", 0, 0.1199, 0.6066], ["O", "2a", 0, 0.8229, 0.1689], ["O", "4b", 0.2231, 0.6817, 0.6047]], "relaxed_in": "r²SCAN", "starting_structure": "a calculated one from the Alexandria database"}, "ground_state": {"method": "r²SCAN", "program": "our DFT code", "energy_above_hull_meV_per_atom": 23, "magnetic_order": "none"}, "notes_on_the_results": {"notes": ["Aligned by the mean electrostatic potential, HSE06's valence-band top lies 0.93 eV below r²SCAN's, and its conduction-band bottom 0.34 eV above r²SCAN's, whose gap is 2.22 eV with the supercell's settings. Unless it is said below, a deep level stays put while those edges move, so its depth changes by that edge's shift.", "The formation energies and levels are from single points in our DFT code with r²SCAN, at the same k-point, on the structures that VASP relaxed: the perfect cell's and the defect's at a charge of +1. The elements' energies are our DFT code's too, as the chemical potentials are. The structures, the spins, the orbitals that decide which states count and the band masses are VASP's. So are r²SCAN's own gap and band edges above. In our DFT code, Gd's seven 4f electrons are in the valence, with their spins parallel to any others.", "The level (+1/0) is shallow: no deeper state of its electron was found by a search that began in PBEsol, and a hydrogen-like model with a calculated band mass of 0.3 free-electron masses binds it by roughly 0.055 eV.", "At a charge of +1, it has 4 O at 2.15 to 2.19 Å, where Zn had 4 O at 1.96 to 1.99 Å.", "These energies put the crystal 23 meV per atom above its competing phases of other formulas, which is within the functional's error, so it is taken as level with them, which narrows the chemical potentials' range or fixes them.", "In VASP the 4f electrons of Gd are held in the core, so any band edge, level or trapping that they would bring is left out. At a charge of −1 the extra electrons spread widely from each of the search's usual starting structures that settled in PBEsol, whose conduction band lies too low. So four distorted starting structures were relaxed again at a k-point where that band lies 0.91 eV higher. None gave a settled structure with those electrons localised in the gap. A DX centre isn't ruled out.", "O₂ is taken as no richer than at 1000 K and 1 bar, and all else is at 0 K. With the Fermi level less than 1.54 eV above the valence-band top its energy is below zero, so it would form until it had pushed the Fermi level back.", "Only the nearest neighbours are listed, so longer bonds may be left out. HSE06 often makes so wide a gap too narrow, by a few tenths of an eV or, in the widest, by over 2 eV, so levels may lie further from one edge or both than is given, and one just inside the true gap may be missed. The edges' error also passes into the formation energies of charged states, and of those with a shallow or localised carrier.", "The remaining notes are on the crystal's structure and ground state.", "Learned potentials relaxed some other structures of this formula and put them higher, and DFT didn't calculate them, so one may still be lower."]}, "run_times": {"this_property": ["Our DFT code, r²SCAN single point (16 atoms, 72 k-points): 12 s on 4 vCPUs (AMD EPYC).", "Our DFT code, HSE06 single point (16 atoms, 64 k-points): 37 s on 16 vCPUs (AMD EPYC).", "Our DFT code, r²SCAN single point with band energies (16 atoms, 108 k-points, bands at 4 k-points): 17 s on 4 vCPUs (AMD EPYC).", "Our DFT code, r²SCAN DFPT Γ-point phonons, permittivity and Born charges with their ground state (16 atoms, 96 k-points, further k-points of its own for the field's response): 62 s on 16 vCPUs (AMD EPYC).", "pydefect, finite-size charge corrections, 10 runs: 2 to 3 s each on 4 vCPUs (AMD EPYC), summing to 26 s.", "Our DFT code, r²SCAN single point, 2 runs (64 atoms, 1 k-point): 39 s and 92 s (spin-polarised, charged cell) on 4 vCPUs (Intel Xeon).", "Its runs, timed or not, include those on the perfect crystal, and any on an element, but not those behind its hull of competing phases."]}}